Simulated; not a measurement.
{"formula": "Cu3Ga", "space_group": "I4/mmm", "property": "relaxed structure and formation energy", "method": {"name": "r²SCAN", "program": "dft", "known_error": "On alloys and other crystals with few anions or none in our tests, it missed measured formation enthalpies by 0.05 eV per atom and volumes by 1.5% on average. Its competing phases and elements may have used one too. Put on one zero, their energies agreed within 0.13 meV per atom in nine of ten, but about one magnetic run in fifty ended in another state."}, "notes": ["A learned potential took the relaxation's first steps, and DFT finished it. No distortion of lower symmetry was looked for, except any that an order of spins or orbitals brings, so the crystal may be unstable against one.", "The hull is built from a list of measured and predicted phases of these elements, in the same method. Most of those were relaxed by a learned potential and then loosely by DFT, which in a few left the potential's cell as it was.", "In our tests the cohesive energies of 22 transition metals missed by 0.4 eV per atom on average, and a compound carries its elements' errors in proportion.", "The states at the Fermi level are averaged over about 0.1 eV.", "A label such as Cu1 counts that element's sites, in the structure's order.", "The formation energy is relative to fcc Cu and α-Ga.", "The relaxed crystal is itself among the listed phases, one from the Materials Project."], "structure": {"cell": {"a": 3.655, "c": 7.267}, "sites": [["Cu", "2a", 0, 0, 0], ["Cu", "4d", 0, 0.5, 0.25], ["Ga", "2b", 0, 0, 0.5]], "relaxed_in": "r²SCAN", "before_relaxation": {"source": "a calculated one from the Alexandria database", "space_group": "I4/mmm", "cell": {"a": 3.689, "c": 7.434}, "sites": [["Cu", "2a", 0, 0, 0], ["Cu", "4d", 0, 0.5, 0.25], ["Ga", "2b", 0, 0, 0.5]]}}, "values": {"formation_energy_eV_per_atom": -0.098, "energy_above_hull_meV_per_atom": 7, "cohesive_energy_eV_per_atom": 3.73, "band_gap_eV": 0.0, "states_at_fermi_level_per_eV_per_atom": 0.28, "unenhanced_sommerfeld_coefficient_mJ_per_K2_per_mol_of_atoms": 0.65, "density_g_per_cm3": 8.91, "volume_Å3_per_atom": 12.14, "magnetic_order": "none", "dimensions_of_bonding": 3, "is_polar": false, "nearest_neighbours_Å": {"Cu–Cu": 2.58, "Cu–Ga": 2.58}, "neighbours": {"Cu1": "8 Cu at 2.58 Å and 4 Ga at 2.58 Å [cuboctahedron]", "Cu2": "8 Cu at 2.58 Å and 4 Ga at 2.58 Å [cuboctahedron]", "Ga": "12 Cu at 2.58 Å [cuboctahedron]"}, "shortest_distances_of_other_pairs_Å": {"Ga–Ga": 3.66}, "lowest_mixture_of_other_formulas": [{"formula": "Cu4Ga", "space_group": "Pnma", "share_of_atoms": 0.536, "formation_energy_eV_per_atom": -0.087, "structure_is_by_analogy": true}, {"formula": "Cu9Ga4", "space_group": "P-43m", "share_of_atoms": 0.464, "formation_energy_eV_per_atom": -0.118, "structure_is_from": "the Materials Project"}], "energy_above_that_mixture_meV_per_atom": 3}, "notes_on_the_results": {"notes": ["The crystal lies 7 meV per atom above another structure of this formula, one built by analogy with a form of Cu₃Al, in space group Pmmn. That structure has a formation energy of −0.105 eV per atom and 12.1 Å³ per atom, and is listed with 8 atoms in its primitive cell. On its own mesh of k-points, that structure's gap is zero in r²SCAN.", "No lower state came from starting with parallel spins."]}, "run_times": {"relaxation_and_ground_state": ["The learned potential PET-MAD, first guess at the structure, which DFT may not use (4 atoms): 16 s on 4 vCPUs (AMD EPYC).", "r²SCAN single point, 4 runs (4 atoms): from 5 s (200 k-points, spin-polarised) to 10 s (800 k-points, spin-polarised, light settings) on 4 vCPUs (AMD EPYC), summing to 28 s.", "r²SCAN relaxation (4 atoms, 800 k-points, 6 steps): 11 s on 4 vCPUs (AMD EPYC).", "r²SCAN relaxation (4 atoms, 4,500 k-points, 7 steps): 16 s on 16 vCPUs (AMD EPYC).", "r²SCAN single point with band energies (4 atoms, 972 k-points, bands at 392 k-points): 13 s on 4 vCPUs (AMD EPYC).", "Together these used 8.8 vCPU-minutes."]}}